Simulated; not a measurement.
{"material": "amorphous SiO₂/largely crystalline HfO₂ with an oxide layer of 75% Ta and 25% V", "family": "dipole layers between amorphous silica and largely crystalline hafnia", "design": {"dopant": "Ta", "codopant": "V", "share": 25}, "added_cations_1e14_per_cm2": {"Ta": 5.44, "V": 1.81}, "method": "Learned potentials made this structure. NEP89 quenched the two films, and PET-MAD relaxed them, and then, with every mass set to 25 u, melted the middle of the stack at 5000 K, held it at 3200 K for 4.5 ps, cooled it to 1400 K in 9 ps and then to 100 K, and relaxed it. r²SCAN at 500 eV (PAW, Γ point, dipole correction) then relaxed it for up to 12 steps, towards 0.12 eV/Å. Atoms tagged 0 stayed where the potentials put them, and those tagged 2 moved as one body. The undoped stacks' and crystalline oxides' values were calculated beforehand in the DFT code, with the same PAW files. A threshold shift is the vacuum step of a blank, which is the same stack with a layer of HfO₂, less this stack's.", "check_against_measurements": "This method missed its check: for six elements, differences between mean shifts were 0.32 V off, where 0.25 was allowed and predicting no change gives 0.44. That supports a large change's direction, and not its size. The other quantities are unchecked. No measured shift was compared for V.", "limits": "There is no silicon channel, gate metal or fixed charge, and the layer was put at the interface by hand. The potentials have no explicit long-range electrostatics. PET-MAD's energies favour large dipoles more than r²SCAN's do, so it probably exaggerates differences between layers. The slab's free faces can set its gap. The melt's height is fixed by an assumed volume for each oxide, which the added thickness mostly repeats.", "note": "This is one small glass. Its step scatters from glass to glass by 0.6 to 1.2 V, depending on the layer, so only the mean of many is a prediction. A state's shares are as the DFT code divides it among the atoms, and another division would give other shares.", "zero_of_the_shifts": "The blank only adds HfO₂ to HfO₂, which should shift nothing, yet its vacuum step lies 0.26 ± 0.05 V from that of the stack with no layer, for an unknown cause. So the zero of these shifts is unsure by about that much, and those from the blank were mostly more negative than the measured ones. This layer's mean shift is negative from the blank and positive from the stack with no layer, so the calculation doesn't show which way it moves a threshold.", "threshold_shift_of_all_cells_V": {"mean": -0.199, "standard_error": 0.051, "cells": 126, "mean_from_the_stack_with_no_layer": 0.058}, "r2SCAN": {"vacuum_step_hafnia_less_silica_eV": -2.459, "slab_gap_eV": 2.024, "highest_filled_state_shares": {"Si": 0.03, "O": 0.96, "Hf": 0.0, "Ta": 0.01, "V": 0.0}, "lowest_empty_state_shares": {"Si": 0.02, "O": 0.27, "Hf": 0.01, "Ta": 0.01, "V": 0.7}, "threshold_shift_V": 0.627, "largest_force_left_eV_per_angstrom": 0.092, "dopants": {"Ta": {"effective_coordination_number": 5.3, "oxygen_bond_angstrom": 1.945, "share_of_its_oxygens_on_Si": 0.28, "share_of_its_oxygens_on_Hf": 0.62}, "V": {"effective_coordination_number": 3.72, "oxygen_bond_angstrom": 1.73, "share_of_its_oxygens_on_Si": 0.22, "share_of_its_oxygens_on_Hf": 0.44}}, "Si_O_Si_bridges": 42, "oxygens_on_one_Si": 12, "O_O_bonds": 0}, "structure_from_the_learned_potentials": {"cell_angstrom": [10.5, 10.5, 30.0], "elements": "Si O O O O Si O Si O O O O O O O O Si O O O O Si Si O Si Si Si Si O O O O O O O O O Si O O O Si Si O O O Si O Si Si Si Si O O Si O O O O O O O Si Si O O Si Si O Si O O Hf O O O Hf O O Hf O Hf Hf Hf O O O Hf Hf Hf O O O O O O O O O O O Hf O Hf Hf O O O Hf Hf O Hf O Hf O O O O O Hf Hf O O O O O Hf O O O O Hf Hf O Hf O O O O O O O Hf Hf Ta V O O O O Ta O O O O O O Ta O Ta V O O O O Ta O Ta O O O O", "tags": "1111100110011010000000000111011101111111110010011001101101101011000000012121111111212112121212121221222211211111112122222122211122122111222212221111111111111111111111111111", "positions_angstrom": [[2.141, 9.834, 11.371], [6.396, 4.359, 11.701], [7.248, 8.876, 14.602], [3.232, 8.628, 11.254], [4.212, 0.347, 10.305], [8.188, 0.898, 6.874], [1.486, 5.811, 5.225], [4.381, 0.716, 11.859], [0.039, 6.645, 11.354], [5.612, 6.841, 7.221], [10.018, 4.666, 8.484], [7.489, 2.011, 10.975], [9.27, 5.554, 13.332], [2.063, 1.444, 7.845], [8.979, 9.071, 10.288], [3.98, 1.221, 5.896], [5.26, 0.381, 6.467], [0.76, 6.857, 7.54], [5.217, 0.581, 8.067], [10.128, 4.132, 5.978], [8.543, 2.496, 7.2], [6.962, 6.324, 8.02], [1.515, 7.2, 6.134], [6.756, 0.891, 6.062], [4.861, 9.972, 9.175], [3.909, 7.397, 12.068], [9.157, 1.741, 10.998], [6.262, 1.947, 15.084], [9.312, 0.175, 5.899], [2.577, 6.942, 17.181], [7.816, 6.532, 11.357], [1.153, 4.373, 12.094], [3.102, 7.544, 6.348], [0.746, 9.3, 11.948], [4.928, 2.223, 11.855], [2.833, 0.465, 12.347], [6.286, 9.389, 9.778], [1.416, 5.763, 11.35], [1.77, 10.383, 9.904], [10.174, 1.421, 9.644], [6.481, 5.542, 9.35], [6.449, 2.782, 12.021], [1.259, 4.335, 5.938], [4.125, 8.691, 8.482], [1.717, 5.638, 9.76], [7.865, 5.227, 7.154], [2.407, 1.551, 6.214], [9.107, 8.265, 12.786], [9.165, 6.714, 12.222], [0.943, 5.465, 8.361], [9.067, 4.085, 7.233], [7.78, 9.151, 9.192], [6.673, 2.618, 13.647], [0.387, 9.993, 7.764], [9.646, 9.41, 11.74], [7.624, 1.438, 15.723], [1.448, 0.438, 5.518], [9.249, 0.448, 11.996], [0.501, 5.269, 16.978], [7.754, 7.709, 8.452], [9.571, 3.076, 11.775], [8.077, 10.421, 8.219], [6.444, 5.782, 10.952], [1.366, 4.092, 16.196], [0.643, 8.482, 5.581], [5.111, 9.277, 6.142], [0.287, 9.986, 6.14], [4.492, 8.036, 7.026], [2.027, 2.975, 5.481], [0.948, 0.635, 8.765], [1.867, 4.512, 7.441], [2.688, 6.351, 12.158], [8.421, 9.687, 23.237], [1.64, 4.311, 19.267], [4.54, 9.68, 24.723], [5.939, 2.65, 20.846], [10.091, 0.919, 20.655], [4.055, 3.21, 18.702], [3.469, 0.759, 19.202], [2.272, 6.279, 19.32], [6.127, 7.785, 18.876], [4.89, 7.874, 20.69], [0.586, 0.926, 24.334], [4.647, 7.33, 17.43], [7.306, 0.938, 22.954], [8.741, 6.178, 21.153], [8.722, 7.935, 19.276], [5.838, 0.933, 24.347], [7.56, 6.206, 19.402], [3.178, 6.171, 23.243], [3.414, 9.63, 21.095], [1.732, 9.673, 24.761], [7.753, 9.428, 17.323], [4.541, 6.175, 24.725], [3.444, 6.209, 21.049], [1.733, 6.171, 24.762], [0.81, 2.692, 16.799], [6.986, 6.187, 24.775], [1.736, 2.672, 24.761], [0.807, 6.179, 20.861], [4.591, 4.431, 22.76], [0.589, 7.924, 24.338], [4.587, 0.928, 22.762], [0.588, 4.424, 24.337], [9.558, 1.93, 15.886], [2.988, 4.166, 16.521], [4.544, 2.683, 24.716], [6.55, 4.356, 19.081], [7.487, 2.506, 19.341], [10.113, 7.897, 20.693], [1.081, 7.961, 19.192], [4.93, 0.859, 20.624], [6.036, 6.15, 20.857], [10.31, 4.459, 20.72], [9.834, 0.938, 22.75], [3.376, 2.65, 21.058], [9.838, 7.932, 22.754], [4.591, 7.923, 22.765], [9.791, 9.687, 24.708], [5.837, 4.433, 24.349], [8.424, 6.187, 23.243], [9.279, 4.931, 19.091], [7.309, 7.935, 22.957], [6.986, 2.684, 24.769], [6.983, 9.684, 24.766], [8.735, 9.701, 21.115], [4.94, 4.432, 20.457], [8.74, 2.726, 20.969], [2.06, 0.923, 22.946], [9.792, 6.181, 24.716], [0.798, 2.638, 20.852], [8.422, 2.688, 23.238], [3.177, 9.674, 23.244], [0.773, 9.706, 20.832], [7.53, 9.667, 19.349], [4.843, 8.698, 16.074], [9.835, 4.435, 22.754], [2.064, 7.922, 22.953], [7.308, 4.44, 22.959], [2.06, 4.423, 22.948], [6.011, 9.586, 20.809], [9.794, 2.683, 24.71], [5.839, 7.931, 24.352], [3.176, 2.675, 23.239], [9.124, 4.79, 17.062], [4.561, 4.148, 17.13], [8.559, 3.03, 17.629], [8.815, 0.802, 19.137], [9.846, 10.417, 15.678], [5.489, 3.011, 16.17], [8.726, 9.017, 15.873], [10.285, 2.143, 14.102], [1.917, 9.585, 17.452], [9.153, 4.002, 15.344], [5.396, 10.221, 12.629], [3.597, 8.189, 19.111], [1.841, 8.43, 15.057], [2.155, 9.701, 19.416], [4.185, 5.588, 18.743], [10.319, 3.895, 13.373], [1.408, 8.164, 16.539], [5.206, 5.608, 16.5], [6.304, 0.881, 19.068], [1.263, 4.341, 14.633], [5.159, 6.703, 11.305], [5.451, 9.345, 14.369], [7.857, 6.105, 17.274], [2.304, 2.488, 19.486], [4.475, 7.916, 13.509], [5.251, 0.677, 14.991], [10.088, 7.818, 16.403], [1.105, 0.949, 19.142]]}, "structure_after_r2SCAN": {"cell_angstrom": [10.5, 10.5, 30.0], "elements": "Si O O O O Si O Si O O O O O O O O Si O O O O Si Si O Si Si Si Si O O O O O O O O O Si O O O Si Si O O O Si O Si Si Si Si O O Si O O O O O O O Si Si O O Si Si O Si O O Hf O O O Hf O O Hf O Hf Hf Hf O O O Hf Hf Hf O O O O O O O O O O O Hf O Hf Hf O O O Hf Hf O Hf O Hf O O O O O Hf Hf O O O O O Hf O O O O Hf Hf O Hf O O O O O O O Hf Hf Ta V O O O O Ta O O O O O O Ta O Ta V O O O O Ta O Ta O O O O", "tags": "1111100110011010000000000111011101111111110010011001101101101011000000012121111111212112121212121221222211211111112122222122211122122111222212221111111111111111111111111111", "positions_angstrom": [[2.156, 9.795, 11.35], [6.411, 4.287, 11.672], [7.279, 8.667, 14.45], [3.24, 8.584, 11.211], [4.201, 0.35, 10.298], [8.188, 0.898, 6.874], [1.486, 5.811, 5.225], [4.388, 0.666, 11.859], [-0.014, 6.599, 11.277], [5.612, 6.841, 7.221], [10.018, 4.666, 8.484], [7.478, 1.929, 10.907], [9.405, 5.496, 13.346], [2.063, 1.444, 7.845], [8.955, 9.012, 10.309], [3.98, 1.221, 5.896], [5.26, 0.381, 6.467], [0.76, 6.857, 7.54], [5.217, 0.581, 8.067], [10.128, 4.132, 5.978], [8.543, 2.496, 7.2], [6.962, 6.324, 8.02], [1.515, 7.2, 6.134], [6.756, 0.891, 6.062], [4.861, 9.972, 9.175], [3.88, 7.333, 12.026], [9.139, 1.674, 10.959], [6.469, 1.765, 14.983], [9.312, 0.175, 5.899], [2.771, 6.688, 16.953], [7.755, 6.506, 11.497], [1.147, 4.312, 11.925], [3.102, 7.544, 6.348], [0.763, 9.247, 11.925], [4.947, 2.168, 11.902], [2.849, 0.396, 12.36], [6.284, 9.389, 9.784], [1.394, 5.759, 11.294], [1.766, 10.385, 9.908], [10.166, 1.399, 9.632], [6.54, 5.536, 9.364], [6.479, 2.71, 11.977], [1.259, 4.335, 5.938], [4.125, 8.691, 8.482], [1.757, 5.682, 9.726], [7.865, 5.227, 7.154], [2.407, 1.551, 6.214], [9.198, 8.205, 12.841], [9.18, 6.64, 12.24], [0.943, 5.465, 8.361], [9.067, 4.085, 7.233], [7.772, 9.148, 9.187], [6.81, 2.511, 13.574], [0.387, 9.993, 7.764], [9.667, 9.359, 11.73], [7.854, 1.19, 15.515], [1.448, 0.438, 5.518], [9.245, 0.393, 11.979], [0.736, 4.97, 16.822], [7.754, 7.709, 8.452], [9.514, 3.026, 11.74], [8.077, 10.421, 8.219], [6.433, 5.729, 10.962], [1.608, 3.822, 15.993], [0.643, 8.482, 5.581], [5.111, 9.277, 6.142], [0.287, 9.986, 6.14], [4.492, 8.036, 7.026], [2.027, 2.975, 5.481], [0.948, 0.635, 8.765], [1.867, 4.512, 7.441], [2.607, 6.355, 12.179], [8.658, 9.38, 23.021], [1.837, 4.015, 19.078], [4.777, 9.373, 24.507], [6.169, 2.348, 20.62], [10.299, 0.626, 20.432], [4.257, 2.95, 18.546], [3.679, 0.475, 19.003], [2.471, 5.987, 19.098], [6.338, 7.5, 18.645], [5.107, 7.583, 20.466], [0.823, 0.619, 24.118], [4.831, 7.109, 17.207], [7.543, 0.631, 22.738], [8.967, 5.87, 20.944], [8.932, 7.628, 19.074], [6.075, 0.626, 24.131], [7.771, 5.911, 19.185], [3.415, 5.864, 23.027], [3.642, 9.33, 20.885], [1.968, 9.366, 24.545], [8.082, 9.097, 17.06], [4.777, 5.868, 24.509], [3.662, 5.905, 20.828], [1.97, 5.864, 24.546], [1.034, 2.414, 16.557], [7.222, 5.88, 24.559], [1.972, 2.365, 24.545], [1.028, 5.883, 20.651], [4.827, 4.124, 22.544], [0.825, 7.617, 24.122], [4.823, 0.621, 22.546], [0.824, 4.116, 24.121], [9.802, 1.632, 15.64], [3.225, 3.874, 16.336], [4.78, 2.376, 24.5], [6.748, 4.063, 18.851], [7.702, 2.203, 19.099], [10.326, 7.599, 20.476], [1.277, 7.663, 18.988], [5.163, 0.557, 20.398], [6.255, 5.86, 20.636], [10.54, 4.158, 20.51], [10.07, 0.631, 22.534], [3.608, 2.351, 20.87], [10.075, 7.625, 22.538], [4.828, 7.616, 22.549], [10.028, 9.38, 24.492], [6.074, 4.126, 24.133], [8.66, 5.88, 23.027], [9.478, 4.619, 18.902], [7.545, 7.628, 22.741], [7.223, 2.377, 24.553], [7.22, 9.378, 24.55], [8.959, 9.407, 20.887], [5.161, 4.136, 20.245], [8.964, 2.413, 20.742], [2.296, 0.616, 22.73], [10.029, 5.874, 24.5], [1.03, 2.333, 20.678], [8.658, 2.381, 23.022], [3.413, 9.367, 23.028], [0.996, 9.413, 20.622], [7.755, 9.362, 19.08], [4.938, 8.592, 16.003], [10.072, 4.128, 22.538], [2.301, 7.615, 22.737], [7.545, 4.133, 22.743], [2.297, 4.116, 22.732], [6.238, 9.285, 20.571], [10.031, 2.376, 24.494], [6.076, 7.624, 24.136], [3.413, 2.368, 23.023], [9.358, 4.499, 16.88], [4.791, 3.952, 16.989], [8.804, 2.725, 17.422], [9.03, 0.497, 18.905], [10.046, 10.126, 15.33], [5.797, 2.817, 16.127], [8.936, 8.716, 15.518], [10.528, 1.966, 13.888], [2.085, 9.309, 17.264], [9.332, 3.74, 15.151], [5.415, 10.136, 12.563], [3.788, 7.893, 18.911], [2.108, 8.238, 14.832], [2.357, 9.414, 19.2], [4.399, 5.315, 18.523], [10.419, 3.774, 13.27], [1.615, 7.912, 16.281], [5.391, 5.4, 16.282], [6.516, 0.58, 18.828], [1.462, 4.16, 14.451], [5.09, 6.585, 11.252], [5.52, 9.224, 14.278], [8.094, 5.814, 17.076], [2.525, 2.2, 19.304], [4.504, 7.816, 13.449], [5.395, 0.556, 14.933], [10.323, 7.53, 16.067], [1.311, 0.673, 18.935]]}, "run_times": ["melt and quench of 2 cells with the learned potential PET-MAD, 64 runs (172 atoms): 2,149 to 5,078 s each on 4 vCPUs (AMD EPYC, Intel Xeon).", "r²SCAN relaxation, 128 runs (172 atoms): 144 to 738 s each on 16 vCPUs (AMD EPYC, Intel Xeon).", "HSE06 single point, 4 runs (172 atoms): 580 to 1,245 s each on 16 vCPUs (AMD EPYC, Intel Xeon)."]}